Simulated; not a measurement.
{"formula": "HfTi2Ni2", "space_group": "P4/mbm", "property": "plasma frequency and Fermi velocity", "method": {"name": "r²SCAN", "program": "The DFT code and BoltzTraP2 26.3.1", "known_error": "In our tests on 28 metals, its plasma frequencies missed the measured ones by 13% in the median and were mostly too high, most of all in the magnets Fe and FeSn, at 1.7 and 2.6 times the measured."}, "notes": ["BoltzTraP2 interpolated the bands from 2238 irreducible k-points. The sums over the Fermi surface are at 300 K, without spin–orbit coupling. The plasma frequency is Drude's, unscreened. All electrons are taken to have one mean free path λ, which isn't calculated. Correlations that make electrons heavier are left out."], "values": {"plasma_frequency_eV": 2.57, "rms_fermi_velocity_1e5_m_per_s": 1.99, "resistivity_times_mean_free_path_1e-16_ohm_m2": 16.8, "lowest_plasma_frequency_eV": 2.19, "highest_plasma_frequency_eV": 3.21, "resistivity_times_mean_free_path_along_best_axis_1e-16_ohm_m2": 11.1, "resistivity_times_mean_free_path_along_worst_axis_1e-16_ohm_m2": 22.4}, "structure": {"cell": {"a": 7.059, "c": 3.04}, "sites": [["Hf", "2a", 0, 0, 0], ["Ti", "4h", 0.1637, 0.6637, 0.5], ["Ni", "4g", 0.374, 0.874, 0]], "relaxed_in": "r²SCAN", "starting_structure": "a calculated one from the Alexandria database"}, "ground_state": {"method": "r²SCAN", "program": "dft", "energy_above_hull_meV_per_atom": 88, "magnetic_order": "none"}, "notes_on_the_results": {"notes": ["The plasma frequency is 2.19 eV in the ab plane and 3.21 along c, with a root mean square of 2.57. On their own k-mesh, these sums have 0.97 states per eV and atom at the Fermi level.", "The resistivity times λ is 22.4 × 10⁻¹⁶ Ω m² in the ab plane and 11.1 along c, with a harmonic mean of 16.8."]}, "run_times": {"this_property": ["r²SCAN single point with band energies (10 atoms, 288 k-points, bands at 66 k-points): 22 s on 4 vCPUs (Intel Xeon).", "r²SCAN single point with band energies, 10 runs (10 atoms, 288 k-points): from 6 s (bands at 336 k-points) to 43 s (bands at 320 k-points) on 16 vCPUs, summing to 3.5 min.", "BoltzTraP2, band interpolation and Boltzmann transport, 5 runs (10 atoms): from 3 s (10 bands, 66 irreducible k-points) to 34 s (12 bands, 2,238 irreducible k-points) on 4 vCPUs (AMD EPYC), summing to 52 s.", "Together these used 60 vCPU-minutes."]}}